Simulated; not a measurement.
{"formula": "Tl2WF6", "space_group": "P2_1/c", "property": "refractive index and optical absorption", "method": {"name": "r²SCAN+U by independent particles, moved to HSE06's gap, without excitons, local fields, phonons or spin–orbit coupling", "program": "dft", "known_error": "We have no test on magnets, and in our tests on 54 other crystals with direct gaps over 1.2 eV, it missed the refractive index measured below the gap by 3% on average."}, "notes": ["Those differ slightly, which adds to the error of any difference between the runs, and can by itself fail a check.", "In a magnet one shift for all transitions is crude, and those within an ion's own shell, which colour many such crystals, are missing. With Tl, spin–orbit coupling could lower the edge by anything from almost nothing to about 1.2 eV, and no value from this spectrum is corrected for that. If p, d or f levels of Tl and W form a band edge, spin–orbit coupling mixes them, which can brighten a weak or forbidden transition, though not one that parity forbids, and can shrink the spread between polarisations.", "Spin–orbit coupling, which is left out, may change the gap and this spectrum.", "The onsets share the error of HSE06's gap. In our one test on a magnet of a 4d or 5d metal HSE06's gap was about 2 eV wider than the measured one, and in 44 magnetic insulators of 3d metals it missed by 0.7 eV on average.", "Coordinates of k are in the reciprocal axes of the conventional cell.", "The remaining notes are on the crystal's structure and ground state.", "The gap in r²SCAN+U may be too narrow, but a U on Mo or W can also open a gap in a crystal that is really a metal.", "The magnetic orders were compared without spin–orbit coupling, which is strong on W, and can change which is lowest.", "r²SCAN+U can choose the wrong magnetic order, or give one to a crystal that really has none."], "caution": "The crystal's structure or ground state is in some doubt; see the notes after the results.", "values": {"refractive_index_at_long_wavelengths": 1.75, "electronic_permittivity": 3.07, "refractive_index_at_589_nm": 1.8, "refractive_index_at_589_nm_by_polarisation": {"along b": 1.78, "at 20° from c": 1.79, "at 48° from a": 1.82}, "birefringence_at_long_wavelengths": 0.029, "birefringence_at_589_nm": 0.036, "abbe_number": null, "onset_of_direct_absorption_at_1_per_μm_eV": 3.37, "onset_above_band_gap_eV": 1.13, "onset_of_direct_absorption_at_10_per_μm_eV": 5.46, "direct_absorption_at_589_nm_per_μm": 0, "efficiency_of_an_ideal_solar_cell_0.5_μm_thick_by_direct_absorption_percent": 2.3}, "structure": {"cell": {"a": 6.219, "b": 7.797, "c": 7.965, "beta": 118.02}, "sites": [["Tl", "4e", 0.3186, 0.0622, 0.6883], ["W", "2a", 0, 0, 0], ["F", "4e", 0.1052, 0.0437, 0.2689], ["F", "4e", 0.1878, 0.7132, 0.5674], ["F", "4e", 0.3071, 0.1161, 0.0242]], "relaxed_in": "r²SCAN+U (U = 3 eV on W)", "starting_structure": "a calculated one from the Alexandria database"}, "ground_state": {"method": "r²SCAN+U", "program": "dft", "energy_above_hull_meV_per_atom": 0, "magnetic_order": "ferromagnetic", "kind_of_order_is_decided_in_this_method": false}, "notes_on_the_results": {"notes": ["Every transition is moved down by 0.18 eV, which makes the least direct gap 2.26 eV, as in HSE06. The band gap in HSE06 is 2.24 eV, and without phonons nothing is absorbed between the two.", "The transition across r²SCAN+U's least direct gap, at the zone-boundary point k = (0.5, 0, 0), is forbidden or nearly so: its Kane energy 2|p|²/m is under 0.01 eV. No transition at that point up to 3.0 eV higher has a mean Kane energy of 1 eV.", "Direct absorption that is under 1 per μm, but can still matter in a thick piece, begins at the least direct gap of 2.26 eV.", "Some polarisation reaches 1 per μm at 3.21 eV, and at 3.64 eV all of them do, a spread of 0.43 eV. The first polarisation lies at 15° from a and the last along b, 90° apart. In between, the strongest absorption falls back to 1.9 per μm, at 3.63 eV.", "Up to 9 eV, the mean ε₂, smoothed by 0.1 eV, has peaks of 0.19 at 3.9 eV, 4.4 at 6.2 eV, 3.8 at 7.7 eV and 3.6 at 8.6 eV.", "The mean index rises by 0.0267 from 656 to 486 nm, for an Abbe number of 29.8, which doesn't count, since the crystal absorbs at or near those wavelengths.", "Sunlight (AM1.5G) offers 9.9 mA/cm² above the band gap of 2.24 eV, of which a film 500 nm thick on a mirror, with no reflection at its front, absorbs 1.3. With only the radiative loss of a perfect absorber with that gap, a film's efficiency would be 2.3%.", "The remaining notes are on the crystal's structure and ground state.", "The lowest calculated mixture of competing phases rests on the fitted energy of W, with which that metal's compounds are usually off by 0.1 eV for each of its atoms, and seldom by over 0.3. Alloys and other metal-rich compounds of W are left out in r²SCAN+U, and one of them might lower the mixture.", "The magnetic order is undecided, since the lowest states are too close to rank with confidence.", "The gap depends on the order: in r²SCAN+U and on the same k-points, another state, with opposed spins and no net moment, has a gap that is 0.06 eV wider."]}, "run_times": {"this_property": ["HSE06 single point with band energies (18 atoms, 24 k-points, bands at 4 k-points, spin-polarised): 64 s on 16 vCPUs (AMD EPYC).", "PBEsol+U single point, 2 runs (18 atoms, 8 k-points, spin-polarised): 8 to 13 s each on 4 vCPUs (Intel Xeon).", "PBEsol+U search for the lowest filling of the orbitals (18 atoms, 8 k-points, spin-polarised, light settings): 1.8 min on 4 vCPUs (Intel Xeon 6975P-C).", "HSE06 single point with band energies (18 atoms, 24 k-points, bands at 4 k-points, spin-polarised): 3.8 min on 16 vCPUs (AMD EPYC).", "r²SCAN+U single point with independent-particle optics (18 atoms, 120 k-points, 60-point k-mesh for the optics, 161 bands, k·p interpolation between the k-points, spin-polarised): 37 s on 16 vCPUs (AMD EPYC).", "r²SCAN+U single point with independent-particle optics (18 atoms, 120 k-points, 1 k-point for the optics, 39 empty bands, spin-polarised): 42 s on 16 vCPUs (Intel Xeon).", "Together these used 1.8 vCPU-hours."]}}